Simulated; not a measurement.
{"material": "P-62m Pd₂Si(11-21) on Pm-3m SrMg(100)", "family": "joints between two conductors", "design": {"substrate": "SrMg", "film": "Pd2Si", "fit": 1}, "method": "One abrupt interface between two stoichiometric slabs in vacuum, at 0 K, with the film strained to the substrate. Each crystal was relaxed beforehand in r²SCAN+rVV10 in VASP. The learned potential PET-MAD ranked its faces and endings, and with D3 chose the arrangement, and but for a ferromagnet set the film's thinning and inner displacements and each slab's far face, which DFT holds as they are. r²SCAN+rVV10 in our DFT code (PAW, 480 eV, dipole correction) relaxed up to 6 Å on each side of the interface, and the same atoms of each slab alone, for up to three pairs of endings. The values are those of the pair with the highest work of separation less what its two cuts cost in the potential.", "check_against_measurements": {"summary": "The works were compared with published values for 30 pairs. The 6 pairs of solid elements, whose values rest on estimated surface energies, were 0.27 J/m² off (root mean square), but the 24 of a metal on a carbide, nitride or boride, mostly measured as liquid drops and then raised by 28% (the median by which the solid metals' calculated surface energies exceed their liquids' measured surface tensions), were 1.3 J/m² too high on average, and their differences hardly beat predicting none (1.15 against 1.26 J/m²). The work functions of 41 faces, nearly all of elements, were 0.31 eV off, and 0.11 eV too low on average. Works between other compounds, and the distance, are unchecked. About a fifth of the library was added after this comparison: most of its magnets, ordered alloys and semimetals, every crystal of over 24 atoms, and those with Pr, Nd or a noble gas.", "properties": {"work of separation": {"bar": "missed, with an error in a change of 1.18 J/m², against a bar of 0.45 and 1.44 for predicting no change", "least_change_taken_as_resolved": "1.45 J/m²"}, "contact potential": {"bar": "missed, with an error in a change of 0.41 eV, against a bar of 0.30 and 0.82 for predicting no change", "least_change_taken_as_resolved": "0.45 eV"}}}, "known_limit": "Where a line on other endings gives only their values, their warnings weren't printed. Such an ending may have a field, charge in its bands, next to no gap or rearranged atoms, as about half of those in a test of junctions did.", "warnings": ["Nothing tests whether the two crystals would react, or whether this interface could be grown. Other faces, endings or oxygen contents can give very different values."], "caution": "Some of these results are doubtful; see the notes after them.", "substrate": {"formula": "SrMg", "space_group": "Pm-3m", "lattice_lengths_A": [4.179, 4.179, 4.179], "face": "(100)", "cells_in_the_ending": 1, "outer_planes_before_relaxing": "Mg, Sr at 2.1 Å", "bare_work_function_eV": 3.4}, "film": {"formula": "Pd2Si", "space_group": "P-62m", "lattice_lengths_A": [6.466, 6.466, 3.492], "face": "(11-21)", "cells_in_the_ending": 1, "outer_planes_before_relaxing": "Pd₂Si₂, Pd₃ at 0.6 Å, PdSi at 1.2 Å, Pd₂Si₂ at 2.5 Å", "bare_work_function_eV": 5.09}, "fit": "3 cells of Pd₂Si(11-21) on 9 of SrMg(100), with [11-2-6] along [012], in 157.2 Å² and 189 atoms; the film is strained by +2.1% and −3.8% in the plane and +0.9% along its normal", "values": {"work_of_separation_J_per_m2": 2.26, "shortest_distance_across_A": 2.56, "contact_potential_eV": 1.69}, "standard_errors": {}, "definitions": {"work_of_separation_J_per_m2": "The energy to part the interface into two relaxed slabs, with the film still strained.", "shortest_distance_across_A": "The shortest distance between an atom of the substrate and one of the film.", "contact_potential_eV": "The film's work function less the substrate's, on the bare faces that join."}, "search": ["the learned potential PET-MAD, with D3's dispersion, relaxed 32 placings of 2 pairs of endings, and has a work of separation of 2.31 J/m² for this one", "SrMg ends, before relaxing and in one cell of its face, in Mg, Sr at 2.1 Å", "Pd₂Si ends, before relaxing and in one cell of its face, in Pd₂Si₂, Pd₃ at 0.6 Å, PdSi at 1.2 Å, Pd₂Si₂ at 2.5 Å"], "other_endings": ["in the same DFT with SrMg ending in Sr, Mg at 2.1 Å, which ranks 0.37 J/m² behind: contact potential +2.30 eV and work of separation 1.89 J/m²"], "bonding": "shortest distance across 2.56 Å (Pd–Mg, the film's atom first); contacts within 1.17 times their covalent radii and 0.7 Å of both atoms' shortest: Pd–Mg 15.3 per nm² at 2.56–3.14 Å, Si–Mg 6.4 per nm² at 2.60–2.93 Å, Pd–Sr 2.5 per nm² at 3.05–3.70 Å, Si–Sr 1.9 per nm² at 3.21–3.30 Å", "structure": {"cell_A": [[4.179, 8.358, 0.0], [-16.716, 4.179, 0.0], [0.0, 0.0, 35.84]], "symbols": "Sr Mg Sr Mg Sr Mg Sr Mg Sr Mg Sr Mg Sr Mg Sr Mg Sr Mg Sr Mg Sr Mg Sr Mg Sr Mg Sr Mg Sr Mg Sr Mg Sr Mg Sr Mg Sr Mg Sr Mg Sr Mg Sr Mg Sr Mg Sr Mg Sr Mg Sr Mg Sr Mg Si Pd Pd Pd Pd Pd Pd Si Si Si Pd Pd Pd Pd Pd Pd Si Si Si Pd Pd Pd Pd Pd Pd Si Si Si Pd Pd Pd Pd Pd Pd Si Si Si Pd Pd Pd Pd Pd Pd Si Si Si Pd Pd Pd Pd Pd Pd Si Si Si Pd Pd Pd Pd Pd Pd Si Si Si Pd Pd Pd Pd Pd Pd Si Si Si Pd Pd Pd Pd Pd Pd Si Si Si Pd Pd Pd Pd Pd Pd Si Si Si Pd Pd Pd Pd Pd Pd Si Si Si Pd Pd Pd Pd Pd Pd Si Si Si Pd Pd Pd Pd Pd Pd Si Si Si Pd Pd Pd Pd Pd Pd Si Si Si Pd Pd Pd Pd Pd Pd Si Si", "substrate_atoms": 54, "positions_from_the_learned_potential_A": [[-12.54, 4.18, 6.89], [-10.45, 6.27, 8.95], [-12.54, 4.18, 11.02], [-10.17, 5.86, 13.47], [-13.0, 4.29, 15.36], [-10.69, 5.97, 16.85], [-12.54, 8.36, 6.89], [-10.45, 10.45, 8.95], [-12.54, 8.36, 11.02], [-10.63, 10.58, 13.3], [-12.47, 8.0, 14.75], [-10.78, 10.15, 16.47], [-8.36, 4.18, 6.89], [-6.27, 6.27, 8.95], [-8.36, 4.18, 11.02], [-6.39, 6.35, 13.31], [-8.16, 3.99, 15.77], [-5.48, 5.73, 16.52], [-8.36, 8.36, 6.89], [-6.27, 10.45, 8.95], [-8.36, 8.36, 11.02], [-6.39, 10.57, 13.53], [-8.2, 8.04, 15.85], [-6.75, 10.78, 16.94], [-4.18, 4.18, 6.89], [-2.09, 6.27, 8.95], [-4.18, 4.18, 11.02], [-2.07, 6.75, 13.22], [-3.97, 4.21, 14.25], [-2.27, 5.89, 16.94], [-4.18, 8.36, 6.89], [-6.27, 2.09, 8.95], [-4.18, 8.36, 11.02], [-6.23, 1.89, 13.24], [-4.08, 8.54, 15.58], [-5.23, 2.62, 17.0], [-0.0, 0.01, 6.89], [-14.63, 6.27, 8.95], [4.18, 8.36, 11.02], [-14.96, 6.09, 13.19], [-0.15, 0.27, 15.89], [-14.91, 6.99, 16.93], [-0.0, 4.18, 6.89], [2.09, 6.27, 8.95], [-0.0, 4.18, 11.02], [2.47, 6.57, 13.38], [0.07, 4.5, 14.77], [2.64, 5.76, 16.82], [-0.0, 8.36, 6.89], [-2.09, 2.09, 8.95], [-0.0, 8.36, 11.02], [-1.88, 1.8, 13.24], [0.17, 8.23, 15.66], [-2.23, 2.89, 16.48], [-4.9, 2.9, 28.92], [-1.75, 9.18, 28.95], [-2.95, 6.78, 28.42], [1.63, 6.63, 28.47], [-5.57, 10.78, 28.5], [-6.14, 8.0, 27.92], [-0.17, 4.53, 27.9], [-3.9, 9.11, 27.98], [-0.6, 7.26, 28.0], [-3.65, 5.25, 26.71], [-4.69, 3.11, 26.5], [-1.62, 8.94, 26.16], [-4.1, 7.63, 26.04], [-1.51, 6.13, 26.06], [-4.79, 10.33, 25.76], [1.06, 6.93, 25.67], [-6.78, 3.12, 25.4], [-3.51, 1.27, 25.42], [-2.48, 7.43, 24.26], [-3.53, 5.26, 24.22], [-4.69, 2.8, 23.77], [-2.93, 9.79, 23.72], [-0.36, 8.32, 23.7], [-0.91, 5.56, 23.27], [-4.72, 7.7, 23.23], [1.35, 6.66, 23.1], [-5.14, 10.41, 23.11], [-1.3, 9.69, 21.91], [-2.35, 7.54, 21.73], [-3.48, 5.05, 21.44], [1.06, 5.1, 21.27], [-6.15, 9.19, 21.31], [0.33, 7.81, 21.06], [-3.58, 10.03, 20.92], [-4.46, 7.6, 20.64], [-1.19, 5.7, 20.64], [-14.1, 9.03, 19.41], [-5.37, 1.39, 19.43], [-2.69, 7.66, 18.79], [-4.64, 5.88, 18.96], [-2.22, 4.29, 18.99], [-5.52, 8.69, 18.45], [0.35, 5.02, 18.27], [-3.33, 9.96, 18.31], [-0.27, 7.49, 18.71], [-7.69, 9.86, 28.92], [-8.71, 7.78, 28.95], [-9.92, 5.38, 28.42], [-5.33, 5.24, 28.47], [-12.53, 9.39, 28.5], [-13.11, 6.61, 27.92], [-7.13, 3.14, 27.9], [-10.86, 7.71, 27.98], [-7.56, 5.87, 28.0], [-10.61, 3.86, 26.71], [-7.48, 10.07, 26.5], [-8.58, 7.54, 26.16], [-11.06, 6.24, 26.04], [-8.48, 4.74, 26.06], [-11.76, 8.93, 25.76], [-5.9, 5.54, 25.67], [-9.56, 10.09, 25.4], [-6.3, 8.24, 25.42], [-9.44, 6.04, 24.26], [-10.49, 3.87, 24.22], [-7.48, 9.76, 23.77], [-9.89, 8.4, 23.72], [-7.32, 6.93, 23.7], [-7.88, 4.17, 23.33], [-11.7, 6.3, 23.23], [-5.61, 5.3, 23.13], [-12.11, 9.02, 23.08], [-8.27, 8.29, 21.88], [-9.32, 6.15, 21.79], [-10.53, 3.7, 21.41], [-5.93, 3.69, 21.4], [-13.11, 7.78, 21.27], [-6.63, 6.43, 21.0], [-10.55, 8.61, 20.92], [-11.36, 6.21, 20.55], [-8.18, 4.28, 20.75], [-4.36, 3.57, 19.54], [-8.17, 8.43, 19.39], [-9.18, 5.91, 18.94], [-11.68, 4.53, 18.84], [-9.21, 3.11, 18.88], [-12.62, 7.2, 18.39], [-6.66, 4.1, 18.69], [-10.35, 8.21, 18.42], [-6.93, 6.58, 18.52], [2.06, 4.29, 28.92], [1.04, 2.21, 28.95], [4.01, 8.17, 28.42], [-12.3, 3.85, 28.47], [-2.78, 3.82, 28.5], [-3.35, 1.04, 27.92], [-9.92, 10.11, 27.9], [-1.11, 2.14, 27.98], [-14.53, 4.47, 28.0], [3.32, 6.65, 26.71], [-14.44, 8.68, 26.5], [-15.55, 6.15, 26.16], [-1.31, 0.67, 26.04], [-11.26, 11.7, 26.06], [-2.01, 3.36, 25.76], [-12.87, 4.14, 25.67], [0.19, 4.52, 25.4], [-13.26, 6.84, 25.42], [-16.41, 4.65, 24.26], [-13.28, 10.83, 24.22], [-14.44, 8.37, 23.77], [-0.14, 2.83, 23.72], [-14.29, 5.53, 23.7], [-10.67, 11.12, 23.31], [-1.92, 0.7, 23.21], [-12.59, 3.89, 23.12], [-2.36, 3.43, 23.12], [-15.21, 6.92, 21.96], [-16.23, 4.75, 21.75], [-13.2, 10.61, 21.37], [-8.74, 10.64, 21.35], [-3.36, 2.2, 21.3], [-13.51, 5.0, 21.02], [-0.78, 3.05, 21.04], [-1.62, 0.56, 20.61], [-10.93, 11.27, 20.58], [-7.1, 10.57, 19.55], [-15.16, 6.8, 19.57], [-16.38, 4.42, 18.91], [2.07, 7.18, 18.94], [-12.01, 9.95, 18.79], [-2.81, 1.49, 18.53], [-9.33, 10.85, 18.49], [-0.59, 2.56, 18.55], [-14.0, 4.9, 18.49]], "relaxed_positions_A": [[-12.54, 4.18, 6.89], [-10.45, 6.27, 8.95], [-12.54, 4.18, 11.02], [-10.12, 5.9, 13.44], [-12.91, 4.28, 15.24], [-10.83, 6.07, 16.92], [-12.54, 8.36, 6.89], [-10.45, 10.45, 8.95], [-12.54, 8.36, 11.02], [-10.59, 10.63, 13.27], [-12.38, 8.09, 14.63], [-10.78, 10.25, 16.47], [-8.36, 4.18, 6.89], [-6.27, 6.27, 8.95], [-8.36, 4.18, 11.02], [-6.45, 6.35, 13.33], [-8.23, 4.11, 15.84], [-5.5, 5.82, 16.55], [-8.36, 8.36, 6.89], [-6.27, 10.45, 8.95], [-8.36, 8.36, 11.02], [-6.37, 10.58, 13.51], [-8.21, 8.11, 15.82], [-6.76, 10.82, 17.02], [-4.18, 4.18, 6.89], [-2.09, 6.27, 8.95], [-4.18, 4.18, 11.02], [-1.95, 6.88, 13.44], [-3.96, 4.29, 14.24], [-2.39, 5.96, 16.85], [-4.18, 8.36, 6.89], [-6.27, 2.09, 8.95], [-4.18, 8.36, 11.02], [-6.21, 1.92, 13.31], [-4.13, 8.66, 15.61], [-5.29, 2.72, 16.99], [-0.0, 0.01, 6.89], [-14.63, 6.27, 8.95], [4.18, 8.36, 11.02], [-14.88, 6.08, 13.13], [-0.01, 0.5, 15.99], [-14.41, 6.98, 17.02], [-0.0, 4.18, 6.89], [2.09, 6.27, 8.95], [-0.0, 4.18, 11.02], [2.5, 6.71, 13.52], [0.19, 4.46, 14.87], [2.77, 5.88, 16.84], [-0.0, 8.36, 6.89], [-2.09, 2.09, 8.95], [-0.0, 8.36, 11.02], [-1.93, 1.78, 13.33], [0.24, 8.23, 16.14], [-2.31, 2.98, 16.59], [-4.96, 2.87, 28.99], [-1.8, 9.15, 29.02], [-3.01, 6.75, 28.49], [1.58, 6.6, 28.54], [-5.63, 10.75, 28.56], [-6.2, 7.97, 27.99], [-0.22, 4.5, 27.97], [-3.95, 9.08, 28.05], [-0.65, 7.23, 28.07], [-3.7, 5.22, 26.78], [-4.75, 3.07, 26.57], [-1.67, 8.9, 26.23], [-4.15, 7.6, 26.11], [-1.57, 6.1, 26.13], [-4.85, 10.29, 25.82], [1.01, 6.9, 25.73], [-6.83, 3.09, 25.47], [-3.57, 1.24, 25.48], [-2.54, 7.4, 24.33], [-3.59, 5.23, 24.29], [-4.75, 2.77, 23.83], [-2.98, 9.76, 23.78], [-0.42, 8.29, 23.77], [-0.91, 5.54, 23.41], [-4.77, 7.63, 23.29], [1.32, 6.66, 23.13], [-5.2, 10.38, 23.22], [-1.36, 9.66, 21.93], [-2.43, 7.51, 21.84], [-3.55, 4.99, 21.48], [1.05, 5.06, 21.32], [-6.18, 9.16, 21.41], [0.22, 7.79, 21.08], [-3.59, 9.97, 20.95], [-4.5, 7.56, 20.68], [-1.25, 5.58, 20.99], [-14.06, 9.03, 19.44], [-5.32, 1.4, 19.41], [-2.73, 7.68, 18.78], [-4.67, 5.87, 19.0], [-2.1, 4.53, 19.04], [-5.5, 8.67, 18.57], [0.51, 4.8, 18.02], [-3.31, 9.97, 18.42], [-0.53, 6.85, 18.94], [-7.75, 9.83, 28.99], [-8.77, 7.75, 29.02], [-9.98, 5.35, 28.49], [-5.39, 5.21, 28.54], [-12.59, 9.36, 28.56], [-13.16, 6.58, 27.99], [-7.19, 3.11, 27.97], [-10.92, 7.68, 28.05], [-7.62, 5.83, 28.07], [-10.67, 3.83, 26.78], [-7.54, 10.04, 26.57], [-8.64, 7.51, 26.23], [-11.12, 6.21, 26.11], [-8.53, 4.71, 26.13], [-11.81, 8.9, 25.82], [-5.96, 5.51, 25.73], [-9.62, 10.06, 25.47], [-6.35, 8.2, 25.48], [-9.5, 6.01, 24.33], [-10.55, 3.84, 24.29], [-7.54, 9.73, 23.83], [-9.95, 8.37, 23.78], [-7.38, 6.89, 23.77], [-7.93, 4.13, 23.36], [-11.74, 6.24, 23.29], [-5.68, 5.26, 23.18], [-12.16, 9.0, 23.18], [-8.33, 8.27, 21.95], [-9.37, 6.12, 21.86], [-10.51, 3.63, 21.45], [-5.95, 3.65, 21.43], [-13.15, 7.76, 21.4], [-6.68, 6.39, 21.05], [-10.59, 8.57, 20.92], [-11.43, 6.09, 20.7], [-8.2, 4.28, 20.78], [-4.24, 3.55, 19.53], [-8.14, 8.37, 19.5], [-9.29, 5.92, 18.98], [-11.79, 4.51, 18.89], [-9.22, 3.1, 18.92], [-12.36, 7.31, 18.74], [-6.64, 4.07, 18.76], [-10.25, 8.36, 18.4], [-7.0, 6.52, 18.56], [2.01, 4.26, 28.99], [0.98, 2.18, 29.02], [3.95, 8.14, 28.49], [-12.35, 3.82, 28.54], [-2.84, 3.79, 28.56], [-3.41, 1.01, 27.99], [-9.97, 10.07, 27.97], [-1.17, 2.11, 28.05], [-14.58, 4.44, 28.07], [3.26, 6.62, 26.78], [-14.5, 8.65, 26.57], [-15.6, 6.12, 26.23], [-1.37, 0.63, 26.11], [-11.32, 11.67, 26.13], [-2.06, 3.33, 25.82], [-12.92, 4.11, 25.73], [0.13, 4.49, 25.47], [-13.32, 6.81, 25.48], [-16.47, 4.62, 24.33], [-13.34, 10.8, 24.29], [-14.5, 8.34, 23.83], [-0.2, 2.8, 23.78], [-14.35, 5.5, 23.77], [-10.71, 11.1, 23.36], [-1.98, 0.66, 23.29], [-12.64, 3.85, 23.18], [-2.43, 3.38, 23.24], [-15.27, 6.88, 21.99], [-16.32, 4.73, 21.85], [-13.24, 10.58, 21.37], [-8.78, 10.62, 21.39], [-3.39, 2.17, 21.41], [-13.61, 4.96, 21.06], [-0.81, 3.02, 21.04], [-1.74, 0.42, 20.75], [-10.96, 11.3, 20.62], [-7.08, 10.53, 19.62], [-15.1, 6.78, 19.56], [-16.61, 4.48, 19.03], [1.87, 7.14, 18.96], [-12.01, 10.06, 18.82], [-2.62, 1.64, 18.75], [-9.28, 10.73, 18.53], [-0.52, 2.68, 18.59], [-14.19, 4.67, 18.47]], "largest_force_eV_per_A": 0.041}, "notes_on_the_results": {"warnings": ["The interface has rearranged, moving an atom of Si in Pd₂Si by 1.3 Å. The work includes that, and another search could end elsewhere."]}, "run_times": ["structure search with the learned potential PET-MAD and D3 (189 atoms): 240 s on 16 vCPUs (Intel Xeon).", "r²SCAN+rVV10 relaxation of a slab in our DFT code, 3 runs (135 to 189 atoms): 261 to 1,494 s each on 16 vCPUs (AMD EPYC, Intel Xeon).", "r²SCAN+rVV10 single point of a slab in our DFT code, 3 runs (135 to 189 atoms): 150 to 548 s each on 16 vCPUs (AMD EPYC, Intel Xeon).", "r²SCAN+rVV10 relaxation of a slab in our DFT code, 2 runs (54 atoms): 89 to 183 s each on 16 vCPUs (AMD EPYC, Intel Xeon).", "r²SCAN+rVV10 single point of a slab in our DFT code, 2 runs (54 atoms): 120 to 160 s each on 16 vCPUs (AMD EPYC, Intel Xeon)."]}